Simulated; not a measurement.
{"material": "amorphous SiO₂/largely crystalline HfO₂ with an oxide layer of 50% La and 50% Mo", "family": "dipole layers between amorphous silica and largely crystalline hafnia", "design": {"dopant": "La", "codopant": "Mo", "share": 50}, "added_cations_1e14_per_cm2": {"La": 3.63, "Mo": 3.63}, "method": "Learned potentials made this structure. NEP89 quenched the two films, and PET-MAD relaxed them, and then, with every mass set to 25 u, melted the middle of the stack at 5000 K, held it at 3200 K for 4.5 ps, cooled it to 1400 K in 9 ps and then to 100 K, and relaxed it. r²SCAN at 500 eV (PAW, Γ point, dipole correction) then relaxed it for up to 12 steps, towards 0.12 eV/Å. Atoms tagged 0 stayed where the potentials put them, and those tagged 2 moved as one body. The undoped stacks' and crystalline oxides' values were calculated beforehand in the DFT code, with the same PAW files. A threshold shift is the vacuum step of a blank, which is the same stack with a layer of HfO₂, less this stack's.", "check_against_measurements": "This method missed its check: for six elements, differences between mean shifts were 0.32 V off, where 0.25 was allowed and predicting no change gives 0.44. That supports a large change's direction, and not its size. The other quantities are unchecked. No measured shift was compared for Mo.", "limits": "There is no silicon channel, gate metal or fixed charge, and the layer was put at the interface by hand. The potentials have no explicit long-range electrostatics. PET-MAD's energies favour large dipoles more than r²SCAN's do, so it probably exaggerates differences between layers. The slab's free faces can set its gap. The melt's height is fixed by an assumed volume for each oxide, which the added thickness mostly repeats.", "note": "This is one small glass. Its step scatters from glass to glass by 0.6 to 1.2 V, depending on the layer, so only the mean of many is a prediction. A state's shares are as the DFT code divides it among the atoms, and another division would give other shares.", "zero_of_the_shifts": "The blank only adds HfO₂ to HfO₂, which should shift nothing, yet its vacuum step lies 0.26 ± 0.05 V from that of the stack with no layer, for an unknown cause. So the zero of these shifts is unsure by about that much, and those from the blank were mostly more negative than the measured ones.", "threshold_shift_of_all_cells_V": {"mean": -0.446, "standard_error": 0.066, "cells": 127, "mean_from_the_stack_with_no_layer": -0.179}, "r2SCAN": {"vacuum_step_hafnia_less_silica_eV": -2.438, "slab_gap_eV": 1.641, "highest_filled_state_shares": {"O": 0.95, "Si": 0.04, "Hf": 0.0, "La": 0.02, "Mo": 0.0}, "lowest_empty_state_shares": {"O": 0.37, "Si": 0.02, "Hf": 0.01, "La": 0.01, "Mo": 0.59}, "threshold_shift_V": 0.889, "largest_force_left_eV_per_angstrom": 0.072, "dopants": {"La": {"effective_coordination_number": 4.52, "oxygen_bond_angstrom": 2.378, "share_of_its_oxygens_on_Si": 0.37, "share_of_its_oxygens_on_Hf": 0.42}, "Mo": {"effective_coordination_number": 4.31, "oxygen_bond_angstrom": 1.813, "share_of_its_oxygens_on_Si": 0.21, "share_of_its_oxygens_on_Hf": 0.53}}, "Si_O_Si_bridges": 43, "oxygens_on_one_Si": 10, "O_O_bonds": 0}, "structure_from_the_learned_potentials": {"cell_angstrom": [10.5, 10.5, 30.0], "elements": "O O Si O O O O O O O Si O O O Si Si O O Si Si O O Si Si O O Si O Si Si O Si Si Si Si Si O Si Si O Si O Si O O O O O Si O O O O O O Si O O O O O O O Si O O Si O O O O O Hf O O Hf O O O O O Hf Hf Hf O Hf O O O O Hf O O O Hf O O Hf Hf O O O O O O O Hf O O O Hf Hf Hf O O O O O O O O Hf O O O Hf Hf Hf O Hf O Hf O O Hf O O O O Hf Hf Hf O O O O La La O O La O O Mo O O O O Mo O O O O O O La O O Mo Mo", "tags": "01011101001011010000100101111100011100000000010100001111011111011111100021121221221111222221221111221121121221112112212122112112122221121122122111111111111111111111111111", "positions_angstrom": [[8.918, 8.432, 8.262], [3.283, 0.72, 11.912], [9.775, 1.052, 7.028], [8.462, 10.186, 10.245], [3.194, 6.858, 13.985], [5.409, 9.8, 11.167], [4.837, 8.443, 7.86], [2.218, 5.733, 17.646], [6.283, 1.078, 8.475], [0.777, 1.049, 6.44], [7.453, 0.153, 13.949], [5.702, 6.305, 5.431], [0.764, 0.643, 11.118], [7.301, 7.95, 10.64], [7.134, 6.383, 6.303], [1.751, 1.185, 12.298], [3.78, 4.45, 5.176], [2.109, 9.531, 5.316], [1.842, 8.138, 6.157], [5.511, 2.351, 7.83], [9.023, 0.582, 14.061], [2.535, 3.349, 7.13], [4.111, 5.93, 5.827], [9.091, 4.009, 10.397], [6.579, 3.515, 7.607], [3.25, 8.697, 12.234], [0.394, 1.56, 9.822], [4.439, 6.551, 9.776], [4.062, 8.138, 13.54], [8.683, 8.653, 9.889], [4.159, 5.885, 7.451], [8.142, 3.76, 7.329], [2.794, 3.078, 8.699], [2.936, 3.988, 12.784], [3.054, 5.761, 10.247], [1.666, 6.295, 13.941], [8.94, 2.442, 6.728], [2.239, 0.499, 6.014], [9.228, 8.556, 6.671], [8.087, 7.658, 5.902], [5.133, 6.892, 8.294], [8.111, 5.044, 6.304], [3.501, 2.99, 5.865], [4.367, 2.756, 8.898], [4.866, 2.257, 6.355], [10.245, 2.867, 10.459], [2.849, 6.98, 5.508], [9.961, 7.966, 10.648], [3.508, 9.333, 8.189], [3.264, 0.193, 7.295], [6.653, 6.576, 7.846], [2.259, 8.384, 7.726], [5.01, 10.349, 17.565], [1.742, 6.711, 10.273], [1.987, 2.808, 12.256], [3.772, 9.846, 11.238], [0.204, 7.961, 6.214], [2.537, 4.481, 9.427], [7.829, 3.44, 11.184], [0.789, 6.642, 12.637], [5.555, 7.806, 12.882], [6.402, 1.434, 13.556], [8.663, 4.085, 8.84], [6.455, 8.679, 11.826], [3.286, 9.686, 9.73], [9.855, 5.379, 10.837], [0.312, 6.665, 11.076], [1.845, 1.913, 9.206], [2.048, 4.644, 14.024], [9.102, 10.183, 6.419], [2.8, 1.732, 5.083], [9.939, 0.973, 8.648], [10.412, 8.02, 24.49], [5.146, 10.135, 21.106], [7.565, 4.923, 16.608], [6.912, 2.773, 24.493], [6.922, 4.974, 19.132], [1.665, 4.066, 24.865], [3.412, 1.297, 23.103], [3.029, 8.176, 17.389], [10.41, 9.272, 22.907], [3.412, 2.771, 24.491], [1.689, 1.05, 19.243], [10.316, 4.254, 20.615], [5.651, 2.515, 18.289], [5.749, 4.244, 17.455], [8.662, 1.627, 24.917], [3.412, 6.548, 23.105], [6.913, 6.547, 23.105], [8.66, 9.316, 24.865], [8.662, 5.435, 23.392], [10.061, 5.634, 19.244], [10.413, 6.55, 23.101], [1.661, 1.625, 24.915], [10.406, 9.195, 20.841], [2.407, 1.29, 17.391], [7.101, 0.283, 19.271], [8.904, 1.381, 19.341], [3.412, 8.022, 24.492], [5.162, 1.625, 24.916], [1.739, 4.779, 21.125], [3.231, 10.161, 19.289], [10.411, 1.299, 23.104], [10.387, 10.404, 19.154], [0.831, 6.69, 15.222], [5.162, 6.875, 24.917], [6.812, 3.915, 20.852], [6.911, 9.271, 22.908], [10.411, 4.022, 22.91], [3.942, 7.325, 19.805], [7.07, 9.346, 20.78], [8.209, 6.542, 19.449], [6.913, 8.02, 24.492], [8.788, 8.023, 20.789], [6.525, 2.728, 15.84], [5.158, 4.066, 24.865], [8.658, 4.067, 24.867], [0.315, 2.559, 19.504], [6.912, 1.298, 23.105], [1.344, 9.726, 15.88], [8.664, 6.875, 24.917], [5.162, 0.185, 23.392], [8.738, 0.083, 21.243], [1.418, 8.03, 20.364], [3.412, 4.021, 22.907], [3.632, 3.993, 20.731], [4.961, 1.028, 19.356], [1.661, 0.186, 23.39], [5.185, 5.166, 21.34], [5.162, 5.436, 23.392], [5.161, 9.316, 24.865], [8.66, 0.186, 23.392], [6.912, 4.02, 22.909], [4.372, 3.396, 13.332], [3.141, 8.948, 20.813], [1.66, 9.316, 24.863], [0.222, 1.914, 16.004], [8.55, 5.284, 21.289], [3.412, 9.27, 22.908], [10.412, 2.771, 24.493], [3.388, 10.071, 16.435], [1.661, 5.436, 23.392], [1.661, 6.875, 24.917], [4.135, 4.736, 18.847], [4.342, 3.836, 15.938], [7.426, 9.669, 12.664], [0.429, 7.334, 17.253], [2.06, 3.544, 16.455], [1.623, 10.489, 21.266], [10.385, 4.524, 16.71], [7.059, 1.343, 10.587], [8.602, 2.331, 17.61], [3.323, 5.147, 11.743], [5.227, 2.445, 14.704], [1.194, 0.707, 13.721], [9.367, 10.04, 16.417], [5.381, 2.548, 20.878], [6.869, 9.963, 15.235], [8.853, 3.698, 16.332], [8.54, 2.839, 20.599], [4.07, 1.259, 15.221], [3.156, 2.211, 19.914], [6.638, 7.984, 19.451], [5.183, 6.447, 17.202], [8.709, 7.49, 17.769], [7.052, 9.124, 17.23], [4.111, 9.123, 14.818], [8.878, 3.374, 14.679], [10.48, 0.344, 15.293], [3.708, 6.651, 18.152]]}, "structure_after_r2SCAN": {"cell_angstrom": [10.5, 10.5, 30.0], "elements": "O O Si O O O O O O O Si O O O Si Si O O Si Si O O Si Si O O Si O Si Si O Si Si Si Si Si O Si Si O Si O Si O O O O O Si O O O O O O Si O O O O O O O Si O O Si O O O O O Hf O O Hf O O O O O Hf Hf Hf O Hf O O O O Hf O O O Hf O O Hf Hf O O O O O O O Hf O O O Hf Hf Hf O O O O O O O O Hf O O O Hf Hf Hf O Hf O Hf O O Hf O O O O Hf Hf Hf O O O O La La O O La O O Mo O O O O Mo O O O O O O La O O Mo Mo", "tags": "01011101001011010000100101111100011100000000010100001111011111011111100021121221221111222221221111221121121221112112212122112112122221121122122111111111111111111111111111", "positions_angstrom": [[8.918, 8.432, 8.262], [3.448, 0.759, 11.793], [9.775, 1.052, 7.028], [8.557, 10.151, 10.295], [3.321, 6.856, 13.935], [5.576, 9.788, 11.172], [4.837, 8.443, 7.86], [2.519, 5.792, 17.569], [6.283, 1.078, 8.475], [0.777, 1.049, 6.44], [7.724, 0.166, 13.902], [5.702, 6.305, 5.431], [0.846, 0.626, 11.108], [7.413, 7.902, 10.631], [7.134, 6.383, 6.303], [1.913, 1.14, 12.219], [3.78, 4.45, 5.176], [2.109, 9.531, 5.316], [1.842, 8.138, 6.157], [5.511, 2.351, 7.83], [9.312, 0.539, 13.992], [2.535, 3.349, 7.13], [4.111, 5.93, 5.827], [9.088, 4.029, 10.404], [6.579, 3.515, 7.607], [3.407, 8.743, 12.253], [0.386, 1.542, 9.838], [4.492, 6.53, 9.782], [4.237, 8.103, 13.504], [8.764, 8.627, 9.893], [4.159, 5.885, 7.451], [8.142, 3.76, 7.329], [2.794, 3.078, 8.699], [3.062, 3.94, 12.776], [3.116, 5.737, 10.246], [1.805, 6.259, 13.917], [8.94, 2.442, 6.728], [2.239, 0.499, 6.014], [9.228, 8.556, 6.671], [8.087, 7.658, 5.902], [5.133, 6.892, 8.294], [8.111, 5.044, 6.304], [3.501, 2.99, 5.865], [4.367, 2.756, 8.898], [4.866, 2.257, 6.355], [10.13, 2.771, 10.514], [2.849, 6.98, 5.508], [10.049, 7.937, 10.641], [3.508, 9.333, 8.189], [3.264, 0.193, 7.295], [6.653, 6.576, 7.846], [2.259, 8.384, 7.726], [5.406, 10.318, 17.515], [1.833, 6.718, 10.295], [2.068, 2.765, 12.3], [3.94, 9.843, 11.212], [0.204, 7.961, 6.214], [2.545, 4.48, 9.43], [7.797, 3.547, 11.195], [0.875, 6.57, 12.636], [5.695, 7.725, 12.821], [6.707, 1.452, 13.436], [8.663, 4.085, 8.84], [6.607, 8.648, 11.825], [3.371, 9.652, 9.741], [9.963, 5.343, 10.798], [0.399, 6.637, 11.07], [1.818, 1.946, 9.218], [2.226, 4.621, 14.034], [9.102, 10.183, 6.419], [2.8, 1.732, 5.083], [9.939, 0.973, 8.648], [10.805, 7.941, 24.399], [5.526, 10.065, 21.015], [7.945, 4.831, 16.538], [7.304, 2.693, 24.402], [7.274, 4.93, 19.046], [2.057, 3.986, 24.773], [3.804, 1.218, 23.012], [3.48, 8.163, 17.325], [10.803, 9.192, 22.816], [3.804, 2.691, 24.4], [2.072, 0.987, 19.179], [10.691, 4.17, 20.522], [6.043, 2.499, 18.253], [6.11, 4.201, 17.343], [9.055, 1.547, 24.826], [3.804, 6.468, 23.014], [7.306, 6.468, 23.013], [9.053, 9.236, 24.774], [9.055, 5.355, 23.301], [10.426, 5.511, 19.162], [10.805, 6.47, 23.01], [2.053, 1.545, 24.824], [10.787, 9.136, 20.75], [2.8, 1.289, 17.341], [7.5, 0.192, 19.176], [9.284, 1.301, 19.236], [3.805, 7.942, 24.401], [5.554, 1.545, 24.825], [2.12, 4.701, 21.048], [3.6, 10.086, 19.181], [10.804, 1.219, 23.013], [10.776, 10.321, 19.038], [0.996, 6.684, 15.206], [5.555, 6.795, 24.826], [7.19, 3.85, 20.747], [7.304, 9.191, 22.817], [10.804, 3.942, 22.819], [4.308, 7.238, 19.752], [7.455, 9.274, 20.675], [8.608, 6.461, 19.361], [7.306, 7.94, 24.4], [9.184, 7.956, 20.696], [6.811, 2.707, 15.749], [5.55, 3.986, 24.774], [9.051, 3.988, 24.776], [0.703, 2.484, 19.411], [7.305, 1.218, 23.014], [1.746, 9.699, 15.901], [9.057, 6.795, 24.826], [5.554, 0.105, 23.301], [9.138, 0.019, 21.157], [1.791, 7.996, 20.222], [3.804, 3.942, 22.816], [4.012, 3.935, 20.629], [5.354, 0.978, 19.269], [2.053, 0.106, 23.298], [5.57, 5.099, 21.246], [5.554, 5.356, 23.301], [5.554, 9.236, 24.774], [9.053, 0.107, 23.301], [7.304, 3.94, 22.818], [4.502, 3.327, 13.287], [3.535, 8.879, 20.703], [2.052, 9.236, 24.772], [0.527, 1.736, 15.94], [8.922, 5.21, 21.209], [3.804, 9.19, 22.816], [10.804, 2.692, 24.402], [3.771, 10.07, 16.392], [2.054, 5.356, 23.301], [2.053, 6.795, 24.826], [4.427, 4.648, 18.721], [4.654, 3.823, 15.855], [7.589, 9.559, 12.731], [0.81, 7.626, 17.139], [2.408, 3.534, 16.474], [2.007, 10.425, 21.179], [10.721, 4.345, 16.606], [7.202, 1.39, 10.524], [8.933, 2.193, 17.504], [3.413, 5.093, 11.724], [5.511, 2.435, 14.598], [1.483, 0.499, 13.633], [9.742, 9.704, 16.195], [5.763, 2.483, 20.826], [7.15, 10.135, 15.266], [9.186, 3.564, 16.227], [8.915, 2.769, 20.477], [4.403, 1.21, 15.132], [3.54, 2.137, 19.856], [7.015, 7.9, 19.382], [5.546, 6.372, 17.127], [9.099, 7.445, 17.722], [7.363, 8.957, 17.084], [4.421, 9.053, 14.793], [9.191, 3.254, 14.57], [10.81, 0.205, 15.163], [4.052, 6.604, 18.074]]}, "run_times": ["melt and quench of 2 cells with the learned potential PET-MAD, 64 runs (170 atoms): 2,538 to 6,444 s each on 4 vCPUs (AMD EPYC, Intel Xeon).", "r²SCAN relaxation, 128 runs (170 atoms): 143 to 1,009 s each on 16 vCPUs (AMD EPYC, Intel Xeon).", "HSE06 single point, 4 runs (170 atoms): 505 to 1,265 s each on 16 vCPUs (AMD EPYC, Intel Xeon)."]}